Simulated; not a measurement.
{"material": "amorphous SiO₂/largely crystalline HfO₂ with an oxide layer of 75% Sn and 25% Y", "family": "dipole layers between amorphous silica and largely crystalline hafnia", "design": {"dopant": "Sn", "codopant": "Y", "share": 25}, "added_cations_1e14_per_cm2": {"Sn": 5.44, "Y": 1.81}, "method": "Learned potentials made this structure. NEP89 quenched the two films, and PET-MAD relaxed them, and then, with every mass set to 25 u, melted the middle of the stack at 5000 K, held it at 3200 K for 4.5 ps, cooled it to 1400 K in 9 ps and then to 100 K, and relaxed it. r²SCAN at 500 eV (PAW, Γ point, dipole correction) then relaxed it for up to 12 steps, towards 0.12 eV/Å. Atoms tagged 0 stayed where the potentials put them, and those tagged 2 moved as one body. The undoped stacks' and crystalline oxides' values were calculated beforehand in the DFT code, with the same PAW files. A threshold shift is the vacuum step of a blank, which is the same stack with a layer of HfO₂, less this stack's.", "check_against_measurements": "This method missed its check: for six elements, differences between mean shifts were 0.32 V off, where 0.25 was allowed and predicting no change gives 0.44. That supports a large change's direction, and not its size. The other quantities are unchecked. No measured shift was compared for Sn. Measured with Y alone, in other stacks: −0.14 V for 0.1 nm of its oxide, and −0.22 V for 0.7 nm (Zheng et al., IEEE Transactions on Electron Devices, 2022).", "limits": "There is no silicon channel, gate metal or fixed charge, and the layer was put at the interface by hand. The potentials have no explicit long-range electrostatics. PET-MAD's energies favour large dipoles more than r²SCAN's do, so it probably exaggerates differences between layers. The slab's free faces can set its gap. The melt's height is fixed by an assumed volume for each oxide, which the added thickness mostly repeats.", "note": "This is one small glass. Its step scatters from glass to glass by 0.6 to 1.2 V, depending on the layer, so only the mean of many is a prediction. A state's shares are as the DFT code divides it among the atoms, and another division would give other shares.", "zero_of_the_shifts": "The blank only adds HfO₂ to HfO₂, which should shift nothing, yet its vacuum step lies 0.26 ± 0.05 V from that of the stack with no layer, for an unknown cause. So the zero of these shifts is unsure by about that much, and those from the blank were mostly more negative than the measured ones. This layer's mean shift is negative from the blank and positive from the stack with no layer, so the calculation doesn't show which way it moves a threshold.", "threshold_shift_of_all_cells_V": {"mean": -0.056, "standard_error": 0.067, "cells": 123, "mean_from_the_stack_with_no_layer": 0.187}, "r2SCAN": {"vacuum_step_hafnia_less_silica_eV": -1.763, "slab_gap_eV": 3.003, "highest_filled_state_shares": {"Si": 0.0, "O": 0.94, "Hf": 0.06, "Sn": 0.0, "Y": 0.0}, "lowest_empty_state_shares": {"Si": 0.03, "O": 0.59, "Hf": 0.04, "Sn": 0.33, "Y": 0.01}, "threshold_shift_V": 0.912, "largest_force_left_eV_per_angstrom": 0.068, "dopants": {"Sn": {"effective_coordination_number": 4.73, "oxygen_bond_angstrom": 2.02, "share_of_its_oxygens_on_Si": 0.56, "share_of_its_oxygens_on_Hf": 0.32}, "Y": {"effective_coordination_number": 5.39, "oxygen_bond_angstrom": 2.301, "share_of_its_oxygens_on_Si": 0.55, "share_of_its_oxygens_on_Hf": 0.45}}, "Si_O_Si_bridges": 40, "oxygens_on_one_Si": 16, "O_O_bonds": 0}, "structure_from_the_learned_potentials": {"cell_angstrom": [10.5, 10.5, 29.0], "elements": "Si O Si O O O O O O Si O O O O Si Si O Si O Si O O O O Si O Si Si O O Si O O Si Si Si O O O Si O Si O O O Si Si Si Si O O O O O O O O O O O Si Si O O Si O O Si O O O O O O O Hf Hf O O Hf O O O Hf O O Hf O Hf O O Hf O Hf O O Hf Hf O O Hf O O Hf O O O O Hf Hf Hf O O O O O Hf O Hf O O O O O O O O Hf Hf O O O Hf Hf Hf O O O O O O Hf Hf O Sn O O O O Sn O O O Sn Sn O O O Y Y O O O O O Sn Sn", "tags": "00010100001101010001111001111001111101100101001000011001000111011110001111212111112121212121211111221211212122221112212222211211122122121222122211111111111111111111111", "positions_angstrom": [[9.522, 5.212, 6.327], [1.116, 10.161, 7.537], [8.882, 2.516, 6.32], [1.342, 8.045, 9.671], [2.77, 6.05, 5.494], [6.065, 4.961, 13.922], [8.828, 3.955, 5.543], [6.67, 3.954, 8.893], [2.35, 8.626, 5.612], [1.227, 9.735, 5.948], [8.87, 1.782, 15.515], [9.626, 5.632, 12.612], [7.623, 1.512, 6.053], [4.079, 8.317, 9.894], [9.323, 7.994, 6.266], [3.451, 4.457, 9.04], [2.025, 3.406, 5.232], [4.542, 7.228, 8.777], [2.175, 1.933, 7.282], [2.61, 9.022, 10.135], [8.512, 1.296, 10.48], [0.96, 1.925, 9.505], [2.461, 2.274, 11.748], [5.944, 7.46, 7.959], [6.15, 8.318, 6.579], [2.446, 9.171, 11.748], [10.076, 7.098, 13.26], [10.254, 8.182, 9.314], [2.627, 10.491, 9.422], [8.635, 5.38, 7.694], [1.447, 2.0, 5.825], [7.574, 9.377, 10.622], [5.988, 2.165, 10.848], [8.11, 8.012, 11.374], [9.406, 4.341, 11.623], [1.498, 2.968, 10.636], [1.71, 0.561, 5.104], [4.241, 3.088, 9.271], [1.175, 7.267, 13.125], [3.375, 7.465, 6.063], [9.518, 6.581, 5.484], [5.366, 3.533, 14.274], [7.717, 8.217, 6.159], [4.384, 5.74, 9.387], [3.365, 7.484, 7.688], [2.111, 4.739, 6.208], [9.533, 0.729, 14.41], [8.258, 4.146, 8.67], [6.875, 0.624, 7.219], [3.033, 4.495, 7.504], [9.944, 7.774, 7.772], [2.495, 1.462, 15.154], [0.295, 3.557, 11.538], [5.924, 9.937, 6.671], [8.842, 2.826, 7.918], [9.965, 9.752, 9.636], [4.935, 7.755, 5.607], [0.576, 4.932, 6.706], [10.242, 9.147, 5.578], [9.139, 7.354, 10.221], [8.486, 10.4, 9.682], [5.779, 2.656, 9.342], [5.98, 1.523, 8.211], [10.16, 9.867, 15.012], [2.574, 8.146, 13.006], [8.854, 4.492, 10.137], [9.222, 8.278, 12.559], [1.67, 0.915, 8.435], [10.326, 1.927, 5.948], [8.086, 10.448, 8.064], [2.141, 4.306, 9.97], [2.748, 8.979, 14.378], [7.038, 1.177, 17.969], [0.039, 1.681, 13.58], [1.478, 4.647, 23.891], [1.568, 10.237, 18.525], [8.484, 6.092, 22.361], [3.423, 5.935, 18.493], [5.748, 8.427, 14.818], [10.142, 7.714, 19.663], [7.123, 3.985, 19.067], [1.796, 3.505, 19.652], [6.727, 2.256, 21.885], [10.494, 2.48, 19.777], [1.472, 2.203, 23.828], [5.51, 2.904, 15.796], [3.227, 3.499, 23.467], [10.408, 9.18, 17.935], [6.728, 3.506, 23.471], [1.179, 6.328, 19.896], [4.982, 9.897, 23.888], [3.441, 2.291, 19.81], [10.225, 7.499, 21.87], [3.365, 7.693, 19.574], [4.889, 3.7, 20.459], [8.341, 9.021, 19.658], [8.645, 0.072, 18.387], [3.77, 2.016, 16.53], [6.732, 10.226, 22.074], [8.484, 9.904, 23.885], [6.513, 2.192, 19.694], [3.232, 4.97, 22.076], [5.044, 8.723, 19.446], [6.694, 7.704, 19.783], [10.228, 10.225, 22.064], [10.066, 4.138, 18.654], [3.226, 2.249, 21.88], [8.557, 6.412, 20.192], [4.982, 0.84, 22.365], [10.231, 8.752, 23.454], [1.479, 0.837, 22.353], [10.22, 2.253, 21.874], [1.521, 1.034, 20.251], [1.597, 8.828, 19.923], [8.005, 9.561, 16.712], [8.48, 2.211, 23.837], [4.982, 6.088, 22.364], [8.3, 4.672, 16.287], [3.233, 8.751, 23.458], [6.742, 7.504, 21.879], [3.235, 7.497, 21.875], [3.233, 10.222, 22.067], [4.976, 4.649, 23.896], [3.719, 3.771, 14.125], [5.061, 6.365, 20.324], [1.481, 7.456, 23.823], [4.972, 0.993, 20.28], [1.522, 5.057, 18.278], [8.393, 5.241, 18.09], [8.491, 7.46, 23.836], [6.73, 4.976, 22.082], [4.755, 2.897, 18.268], [8.479, 0.844, 22.359], [1.48, 6.083, 22.357], [5.194, 4.883, 18.882], [4.974, 2.206, 23.841], [8.498, 1.405, 20.135], [4.986, 7.456, 23.834], [8.481, 4.654, 23.892], [10.23, 4.97, 22.071], [6.589, 6.38, 18.25], [6.736, 8.754, 23.464], [10.227, 3.5, 23.463], [1.482, 9.897, 23.878], [9.546, 8.352, 16.222], [6.872, 7.203, 12.048], [3.99, 6.566, 15.43], [6.084, 2.23, 13.567], [9.606, 6.957, 14.818], [5.525, 6.869, 13.593], [1.204, 6.009, 16.575], [8.428, 3.454, 12.6], [4.728, 0.144, 16.17], [2.561, 5.173, 15.358], [7.427, 1.756, 12.102], [8.135, 0.45, 13.509], [3.776, 7.085, 12.704], [9.456, 6.974, 17.809], [6.751, 0.808, 15.639], [9.372, 3.867, 14.718], [10.407, 1.145, 18.29], [2.659, 3.822, 16.888], [1.093, 4.158, 14.373], [2.925, 8.762, 17.654], [2.923, 1.139, 18.125], [4.01, 8.727, 15.871], [1.914, 2.448, 13.613]]}, "structure_after_r2SCAN": {"cell_angstrom": [10.5, 10.5, 29.0], "elements": "Si O Si O O O O O O Si O O O O Si Si O Si O Si O O O O Si O Si Si O O Si O O Si Si Si O O O Si O Si O O O Si Si Si Si O O O O O O O O O O O Si Si O O Si O O Si O O O O O O O Hf Hf O O Hf O O O Hf O O Hf O Hf O O Hf O Hf O O Hf Hf O O Hf O O Hf O O O O Hf Hf Hf O O O O O Hf O Hf O O O O O O O O Hf Hf O O O Hf Hf Hf O O O O O O Hf Hf O Sn O O O O Sn O O O Sn Sn O O O Y Y O O O O O Sn Sn", "tags": "00010100001101010001111001111001111101100101001000011001000111011110001111212111112121212121211111221211212122221112212222211211122122121222122211111111111111111111111", "positions_angstrom": [[9.522, 5.212, 6.327], [1.116, 10.161, 7.537], [8.882, 2.516, 6.32], [1.392, 8.061, 9.656], [2.77, 6.05, 5.494], [6.236, 4.946, 13.722], [8.828, 3.955, 5.543], [6.67, 3.954, 8.893], [2.35, 8.626, 5.612], [1.227, 9.735, 5.948], [9.106, 1.714, 15.456], [9.712, 5.632, 12.552], [7.623, 1.512, 6.053], [4.116, 8.341, 9.875], [9.323, 7.994, 6.266], [3.468, 4.463, 9.03], [2.025, 3.406, 5.232], [4.542, 7.228, 8.777], [2.175, 1.933, 7.282], [2.652, 9.048, 10.114], [8.618, 1.33, 10.408], [0.953, 1.928, 9.487], [2.553, 2.28, 11.638], [5.944, 7.46, 7.959], [6.15, 8.318, 6.579], [2.52, 9.209, 11.726], [10.192, 7.092, 13.17], [10.308, 8.196, 9.291], [2.658, 10.515, 9.405], [8.635, 5.38, 7.694], [1.447, 2.0, 5.825], [7.652, 9.421, 10.633], [6.062, 2.14, 10.823], [8.195, 8.033, 11.338], [9.465, 4.345, 11.582], [1.531, 2.977, 10.586], [1.71, 0.561, 5.104], [4.253, 3.095, 9.287], [1.29, 7.233, 13.0], [3.375, 7.465, 6.063], [9.518, 6.581, 5.484], [5.587, 3.523, 14.134], [7.717, 8.217, 6.159], [4.395, 5.744, 9.39], [3.365, 7.484, 7.688], [2.111, 4.739, 6.208], [9.748, 0.71, 14.298], [8.258, 4.146, 8.67], [6.875, 0.624, 7.219], [3.033, 4.495, 7.504], [9.944, 7.774, 7.772], [2.673, 1.433, 15.044], [0.347, 3.558, 11.504], [5.924, 9.937, 6.671], [8.842, 2.826, 7.918], [10.02, 9.767, 9.606], [4.935, 7.755, 5.607], [0.576, 4.932, 6.706], [10.242, 9.147, 5.578], [9.2, 7.366, 10.191], [8.545, 10.415, 9.651], [5.789, 2.653, 9.339], [5.98, 1.523, 8.211], [10.425, 9.852, 14.839], [2.677, 8.124, 12.926], [8.873, 4.494, 10.12], [9.316, 8.282, 12.515], [1.67, 0.915, 8.435], [10.326, 1.927, 5.948], [8.086, 10.448, 8.064], [2.143, 4.333, 9.937], [2.852, 8.901, 14.332], [7.303, 1.202, 17.775], [0.228, 1.724, 13.511], [1.791, 4.716, 23.675], [1.866, 10.301, 18.333], [8.796, 6.161, 22.145], [3.713, 5.991, 18.305], [5.937, 8.476, 14.638], [10.446, 7.795, 19.482], [7.412, 4.043, 18.856], [2.097, 3.566, 19.429], [7.04, 2.326, 21.669], [10.801, 2.539, 19.561], [1.785, 2.273, 23.612], [5.78, 2.958, 15.662], [3.54, 3.569, 23.251], [10.706, 9.245, 17.746], [7.041, 3.576, 23.255], [1.499, 6.402, 19.717], [5.294, 9.967, 23.671], [3.74, 2.357, 19.604], [10.538, 7.568, 21.654], [3.665, 7.747, 19.385], [5.202, 3.759, 20.254], [8.655, 9.094, 19.456], [8.944, 0.15, 18.169], [4.018, 2.086, 16.337], [7.044, 10.296, 21.858], [8.797, 9.973, 23.669], [6.811, 2.25, 19.48], [3.544, 5.04, 21.859], [5.342, 8.784, 19.236], [6.996, 7.775, 19.565], [10.541, 10.295, 21.848], [10.361, 4.208, 18.467], [3.539, 2.318, 21.663], [8.856, 6.481, 19.992], [5.294, 0.91, 22.149], [10.544, 8.822, 23.237], [1.792, 0.907, 22.136], [10.533, 2.322, 21.658], [1.822, 1.101, 20.041], [1.894, 8.904, 19.739], [8.259, 9.552, 16.55], [8.792, 2.28, 23.621], [5.294, 6.158, 22.148], [8.565, 4.655, 16.127], [3.546, 8.821, 23.241], [7.054, 7.574, 21.663], [3.548, 7.567, 21.659], [3.546, 10.292, 21.851], [5.288, 4.719, 23.679], [3.93, 3.711, 14.012], [5.378, 6.431, 20.108], [1.794, 7.525, 23.607], [5.275, 1.063, 20.07], [1.799, 5.135, 18.101], [8.682, 5.298, 17.902], [8.804, 7.53, 23.62], [7.043, 5.046, 21.866], [5.02, 2.973, 18.065], [8.792, 0.914, 22.143], [1.793, 6.153, 22.141], [5.494, 4.944, 18.679], [5.287, 2.276, 23.625], [8.812, 1.467, 19.91], [5.299, 7.526, 23.618], [8.794, 4.724, 23.676], [10.543, 5.04, 21.855], [6.896, 6.452, 18.03], [7.049, 8.823, 23.247], [10.54, 3.57, 23.247], [1.795, 9.967, 23.662], [9.823, 8.379, 16.076], [6.961, 7.203, 11.969], [4.285, 6.543, 15.262], [6.231, 2.158, 13.475], [9.773, 6.959, 14.73], [5.648, 6.854, 13.496], [1.509, 6.111, 16.392], [8.524, 3.436, 12.566], [4.938, 0.192, 15.977], [2.799, 5.211, 15.172], [7.556, 1.741, 12.022], [8.338, 0.453, 13.417], [3.89, 7.082, 12.603], [9.788, 7.012, 17.644], [6.979, 0.77, 15.488], [9.626, 3.787, 14.602], [10.718, 1.22, 18.071], [2.888, 3.868, 16.702], [1.328, 4.181, 14.227], [3.206, 8.796, 17.484], [3.224, 1.19, 17.933], [4.242, 8.778, 15.712], [2.122, 2.444, 13.518]]}, "run_times": ["melt and quench of 2 cells with the learned potential PET-MAD, 64 runs (167 atoms): 2,192 to 5,399 s each on 4 vCPUs (AMD EPYC, Intel Xeon).", "r²SCAN relaxation, 127 runs (167 atoms): 117 to 1,279 s each on 16 vCPUs (AMD EPYC, Intel Xeon).", "HSE06 single point, 4 runs (167 atoms): 496 to 995 s each on 16 vCPUs (AMD EPYC, Intel Xeon)."]}